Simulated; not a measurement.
{"material": "amorphous SrO on monolayer MoSe₂", "family": "amorphous insulators on monolayer channels", "design": {"channel": "MoSe2", "host": "Sr", "guest": null, "share": 0.4, "nitrogen": 0}, "what": "one periodic stack of amorphous SrO and monolayer MoSe₂, with two interfaces", "formula": "Mo12Sr60H8O64Se24", "method": "A stack is periodic, with one perfect trigonal prismatic sheet of 12 formula units between the two faces of a film of the insulator. The film was melted and quenched alone by the learned potential PET-MAD, with every mass set to 25 u, and four hydrogens on each face, which extra anions balance (two H₂O in an oxide). Restraints kept it within 21 Å, the anions apart, and each hydrogen on an anion near its face. That potential, with D3's dispersion, laid the sheet on the film and set the stack's height. Then r²SCAN+rVV10 relaxed its atoms for up to about eight steps at Γ, and r²SCAN at one other k-point lined up the sheet and the film's middle by the potentials at their atoms. The insulator's edges are medians over 6 cells of the glass alone, which PET-MAD quenched and r²SCAN relaxed. They are from PBE0 with 1/ε∞ of exact exchange, in one snapshot of PET-MAD's zero-point and 300 K vibrations. The sheet is cut from the 2H crystal, as r²SCAN+rVV10 relaxes that. Its edges are the free sheet's in HSE06, each moved as spin–orbit coupling moves r²SCAN's. The code is our DFT code, but for the crystal, the spin–orbit shifts and the glass's ε∞, which are VASP's.", "check_against_measurements": {"summary": "This method failed its check, against 20 barriers for holes by photoemission on MoS₂ and WS₂ of one or more layers. A change of insulator was 1.31 eV off (root mean square), where 0.5 was allowed and predicting no change gives 1.28. The values were 1.0 eV off, and the worst, one each of TiO₂ and ZnO, 2.5 eV. Three changes of channel on silica were 0.95 eV off, against 0.57. Six conduction edges by internal photoemission were from 0.4 eV too low to 1.4 eV too high. These figures are from before hydrogen was tethered to the anions in the melt. The channel's gap, which the barrier for electrons subtracts, is unchecked, as are the density, the permittivity and the bonds.", "properties": {}}, "caveats": ["The barriers rest on the dipoles of the film's faces, which the potential and the assumed amount of hydrogen set, and the standard errors leave that out. The potential feels no long-range field, and nothing keeps a film unpolarised. So a stack's barriers are for the film's middle, between faces whose own can differ by 2 eV. An insulator that is grown on a sheet may meet it quite differently, and its screening of the sheet's gap isn't included.", "A stack has a gap if r²SCAN gives it over 0.3 eV at its one k-point. The others are averaged in, and the mean is unsound if they are the majority.", "By our own rule, a cell is partly crystallised if its cations' strongest Bragg peak is over half a perfect crystal's. Glassy ones have 0.15 to 0.4 of it, and some lie between.", "The hybrid's gaps of these glasses can miss those of real films by about 2 eV either way. Silica's is 9.9 eV against a measured 8.9 (Afanas'ev and Stesmans, 2000).", "The quick quench leaves defects in some films, such as molecules of water, or silicon with under four anions."], "caution": "Some of these results are doubtful; see the notes after them.", "this_stack": {"electron_barrier_ev": 2.549, "hole_barrier_ev": -0.223, "r2scan_gap_at_one_k_point_ev": 0.161}, "mean_of_all_stacks": {"electron_barrier_ev": 2.133, "hole_barrier_ev": 0.194, "percent_with_a_gap": 53.333}, "partly_crystallised": false, "strongest_bragg_peak_of_the_cations": 0.25, "closest_pair_across_without_hydrogen": {"atoms": "Se–O", "angstrom": 2.87}, "hydrogens_on_no_anion": 0, "oxygens_with_two_or_more_hydrogens": 0, "quench_ps": 15.6, "structure_from_learned_potential": {"lattice_angstrom": [[11.46, 0.0, 0.0], [-5.73, 9.924, 0.0], [0.0, 0.0, 28.003]], "sites_fractional": [["Mo", 0.1544, 0.6461, 0.0548], ["Se", 0.8192, 0.312, 0.9961], ["Se", 0.8184, 0.312, 0.1142], ["Mo", 0.3184, 0.978, 0.0544], ["Se", 0.9864, 0.6436, 0.9962], ["Se", 0.9878, 0.6469, 0.1132], ["Mo", 0.1524, 0.1462, 0.0545], ["Se", 0.8165, 0.8128, 0.9965], ["Se", 0.8195, 0.8128, 0.113], ["Mo", 0.3185, 0.4786, 0.055], ["Se", 0.985, 0.1458, 0.9957], ["Se", 0.9851, 0.1456, 0.1133], ["Mo", 0.4848, 0.8129, 0.0546], ["Se", 0.1516, 0.4776, 0.9964], ["Se", 0.1527, 0.4793, 0.1141], ["Mo", 0.4827, 0.3102, 0.0544], ["Se", 0.1523, 0.9793, 0.9953], ["Se", 0.1518, 0.9784, 0.1132], ["Mo", 0.6503, 0.6449, 0.0549], ["Se", 0.318, 0.3124, 0.9955], ["Se", 0.3181, 0.3122, 0.1139], ["Mo", 0.8177, 0.9801, 0.0549], ["Se", 0.4846, 0.6452, 0.9957], ["Se", 0.485, 0.6469, 0.114], ["Mo", 0.6519, 0.1458, 0.0547], ["Se", 0.3187, 0.8119, 0.9951], ["Se", 0.3194, 0.813, 0.1139], ["Mo", 0.8194, 0.4781, 0.0551], ["Se", 0.4849, 0.1449, 0.9954], ["Se", 0.4847, 0.1453, 0.1135], ["Mo", 0.9862, 0.8123, 0.0542], ["Se", 0.6521, 0.4775, 0.9966], ["Se", 0.6488, 0.4763, 0.113], ["Mo", 0.9856, 0.3127, 0.0552], ["Se", 0.6521, 0.9794, 0.9954], ["Se", 0.6513, 0.9795, 0.1139], ["Sr", 0.572, 0.0394, 0.3557], ["O", 0.1257, 0.9674, 0.5399], ["Sr", 0.2277, 0.5817, 0.7372], ["Sr", 0.7681, 0.8462, 0.8057], ["O", 0.5301, 0.0108, 0.8465], ["Sr", 0.3436, 0.4341, 0.8764], ["O", 0.5683, 0.6969, 0.8537], ["O", 0.4893, 0.3948, 0.6049], ["O", 0.1407, 0.2811, 0.3377], ["Sr", 0.7493, 0.1375, 0.8685], ["O", 0.5552, 0.0966, 0.2651], ["O", 0.4168, 0.1561, 0.7616], ["O", 0.4839, 0.5867, 0.2568], ["O", 0.5404, 0.4087, 0.8447], ["O", 0.8377, 0.6325, 0.5955], ["O", 0.239, 0.2063, 0.8538], ["Sr", 0.7759, 0.1499, 0.2373], ["O", 0.836, 0.2061, 0.3197], ["Sr", 0.3746, 0.7847, 0.5166], ["Sr", 0.6348, 0.1254, 0.4855], ["Sr", 0.216, 0.7584, 0.3745], ["Sr", 0.5964, 0.8251, 0.6846], ["Sr", 0.2475, 0.4453, 0.3973], ["O", 0.0873, 0.3034, 0.2283], ["Sr", 0.3303, 0.3502, 0.497], ["O", 0.2244, 0.1677, 0.4435], ["Sr", 0.5863, 0.7745, 0.4293], ["Sr", 0.7305, 0.4144, 0.7989], ["O", 0.0566, 0.2786, 0.7253], ["Sr", 0.5789, 0.5708, 0.3378], ["Sr", 0.8988, 0.7476, 0.3921], ["Sr", 0.5237, 0.5639, 0.7772], ["O", 0.8438, 0.4743, 0.5043], ["O", 0.4656, 0.4947, 0.4202], ["O", 0.1428, 0.0957, 0.6603], ["Sr", 0.7483, 0.3776, 0.3287], ["O", 0.4787, 0.9057, 0.444], ["O", 0.5026, 0.7982, 0.6034], ["Sr", 0.5078, 0.2811, 0.6888], ["O", 0.039, 0.9495, 0.764], ["O", 0.5168, 0.3438, 0.3125], ["Sr", 0.0562, 0.9918, 0.8517], ["Sr", 0.0214, 0.3444, 0.8138], ["Sr", 0.4925, 0.2861, 0.4019], ["Sr", 0.0278, 0.6527, 0.8533], ["Sr", 0.2278, 0.9844, 0.7136], ["O", 0.7481, 0.4538, 0.7013], ["Sr", 0.3731, 0.5505, 0.5887], ["O", 0.3406, 0.0184, 0.3669], ["Sr", 0.3177, 0.0178, 0.2767], ["Sr", 0.9867, 0.0152, 0.48], ["Sr", 0.6708, 0.5837, 0.6571], ["O", 0.1941, 0.565, 0.8795], ["Sr", 0.9167, 0.191, 0.3944], ["O", 0.8189, 0.9633, 0.2296], ["O", 0.7124, 0.0616, 0.6929], ["O", 0.4214, 0.056, 0.6507], ["Sr", 0.8984, 0.4685, 0.4244], ["Sr", 0.0652, 0.0707, 0.2194], ["Sr", 0.9927, 0.5529, 0.6304], ["O", 0.2225, 0.8909, 0.8575], ["O", 0.9393, 0.7785, 0.903], ["O", 0.806, 0.5904, 0.2094], ["O", 0.7897, 0.7161, 0.306], ["O", 0.1682, 0.3308, 0.5631], ["O", 0.7708, 0.2335, 0.7875], ["Sr", 0.6966, 0.7207, 0.2224], ["O", 0.4196, 0.426, 0.7083], ["Sr", 0.8565, 0.2999, 0.7086], ["Sr", 0.4168, 0.1526, 0.8487], ["O", 0.8252, 0.9259, 0.6233], ["O", 0.7198, 0.5146, 0.3978], ["Sr", 0.9778, 0.7096, 0.2735], ["O", 0.2262, 0.7692, 0.2543], ["Sr", 0.3418, 0.1324, 0.5802], ["Sr", 0.9377, 0.1521, 0.5902], ["Sr", 0.9305, 0.032, 0.7095], ["Sr", 0.8306, 0.9401, 0.3148], ["O", 0.4502, 0.0108, 0.5452], ["Sr", 0.293, 0.801, 0.6256], ["Sr", 0.5574, 0.0411, 0.7603], ["O", 0.9274, 0.9823, 0.3955], ["O", 0.8953, 0.0696, 0.837], ["Sr", 0.4284, 0.7437, 0.2834], ["Sr", 0.6924, 0.3918, 0.568], ["Sr", 0.4069, 0.772, 0.8427], ["Sr", 0.6141, 0.058, 0.6128], ["O", 0.152, 0.6575, 0.5574], ["Sr", 0.1555, 0.0877, 0.3626], ["O", 0.0959, 0.7788, 0.4399], ["Sr", 0.6478, 0.5351, 0.4758], ["O", 0.8041, 0.0563, 0.5196], ["O", 0.2813, 0.4648, 0.7995], ["O", 0.7016, 0.2329, 0.4071], ["O", 0.3158, 0.1872, 0.2265], ["Sr", 0.3115, 0.3611, 0.271], ["Sr", 0.6967, 0.6076, 0.8888], ["Sr", 0.2185, 0.3341, 0.6596], ["O", 0.4788, 0.6381, 0.5121], ["Sr", 0.2453, 0.2528, 0.7693], ["Sr", 0.9886, 0.7167, 0.5183], ["Sr", 0.2885, 0.0014, 0.466], ["Sr", 0.557, 0.2975, 0.2306], ["O", 0.0753, 0.9504, 0.2888], ["O", 0.5023, 0.2782, 0.4967], ["O", 0.0535, 0.3881, 0.445], ["O", 0.7264, 0.7459, 0.7241], ["O", 0.8065, 0.7717, 0.4794], ["O", 0.8223, 0.6568, 0.8171], ["O", 0.8351, 0.2992, 0.6036], ["Sr", 0.6976, 0.8211, 0.5509], ["Sr", 0.029, 0.4225, 0.5269], ["Sr", 0.9272, 0.6971, 0.7398], ["Sr", 0.0056, 0.8797, 0.6162], ["O", 0.0965, 0.7719, 0.6711], ["O", 0.8369, 0.3917, 0.2467], ["O", 0.8577, 0.4022, 0.8745], ["O", 0.017, 0.5466, 0.775], ["O", 0.9865, 0.585, 0.3428], ["O", 0.2167, 0.5587, 0.6518], ["O", 0.5995, 0.8386, 0.3461], ["O", 0.2722, 0.6004, 0.3387], ["Sr", 0.0552, 0.4283, 0.2978], ["O", 0.4482, 0.7873, 0.7539], ["H", 0.8394, 0.4629, 0.2269], ["H", 0.8319, 0.5855, 0.1773], ["H", 0.2319, 0.7648, 0.22], ["H", 0.0975, 0.3413, 0.1968], ["H", 0.8595, 0.4112, 0.9087], ["H", 0.1714, 0.5591, 0.9128], ["H", 0.2424, 0.8917, 0.891], ["H", 0.977, 0.8108, 0.934]]}, "structure_after_r2scan": {"lattice_angstrom": [[11.46, 0.0, 0.0], [-5.73, 9.924, 0.0], [0.0, 0.0, 28.003]], "sites_fractional": [["Mo", 0.1451, 0.6205, 0.0525], ["Se", 0.8095, 0.2853, 0.9944], ["Se", 0.8093, 0.2863, 0.1129], ["Mo", 0.3105, 0.9541, 0.0533], ["Se", 0.977, 0.619, 0.9937], ["Se", 0.9795, 0.6203, 0.1115], ["Mo", 0.1436, 0.1213, 0.0534], ["Se", 0.8094, 0.7879, 0.9943], ["Se", 0.8103, 0.7877, 0.1121], ["Mo", 0.3105, 0.4521, 0.0527], ["Se", 0.9765, 0.12, 0.9935], ["Se", 0.9756, 0.1204, 0.1126], ["Mo", 0.477, 0.7875, 0.0526], ["Se", 0.143, 0.4515, 0.9936], ["Se", 0.1449, 0.4542, 0.112], ["Mo", 0.4745, 0.2851, 0.0531], ["Se", 0.1439, 0.9546, 0.9941], ["Se", 0.1431, 0.9534, 0.1129], ["Mo", 0.6424, 0.62, 0.0532], ["Se", 0.3093, 0.2853, 0.9932], ["Se", 0.3104, 0.2867, 0.1136], ["Mo", 0.8093, 0.9544, 0.0534], ["Se", 0.4766, 0.6199, 0.9931], ["Se", 0.476, 0.6201, 0.1124], ["Mo", 0.6417, 0.1193, 0.0533], ["Se", 0.3108, 0.7884, 0.993], ["Se", 0.3109, 0.7868, 0.1123], ["Mo", 0.81, 0.453, 0.0532], ["Se", 0.4758, 0.1196, 0.9933], ["Se", 0.4756, 0.1203, 0.1134], ["Mo", 0.9766, 0.7866, 0.0528], ["Se", 0.6428, 0.4526, 0.9938], ["Se", 0.6411, 0.4517, 0.1121], ["Mo", 0.977, 0.2864, 0.0533], ["Se", 0.6437, 0.9545, 0.9933], ["Se", 0.6423, 0.9531, 0.1131], ["Sr", 0.5853, 0.0685, 0.3455], ["O", 0.1499, 0.9887, 0.5414], ["Sr", 0.1906, 0.5446, 0.737], ["Sr", 0.7764, 0.8591, 0.7958], ["O", 0.4776, 0.9883, 0.8458], ["Sr", 0.3235, 0.4308, 0.8766], ["O", 0.5692, 0.7067, 0.8384], ["O", 0.4776, 0.3743, 0.5989], ["O", 0.1886, 0.2938, 0.3255], ["Sr", 0.7027, 0.1092, 0.8701], ["O", 0.5791, 0.1187, 0.2585], ["O", 0.392, 0.1714, 0.7671], ["O", 0.503, 0.6184, 0.2587], ["O", 0.5291, 0.4104, 0.8535], ["O", 0.829, 0.6469, 0.5937], ["O", 0.2115, 0.2047, 0.8562], ["Sr", 0.8054, 0.1756, 0.2382], ["O", 0.8562, 0.213, 0.322], ["Sr", 0.4084, 0.8259, 0.5337], ["Sr", 0.6319, 0.1357, 0.4829], ["Sr", 0.2262, 0.7682, 0.3815], ["Sr", 0.55, 0.7866, 0.6961], ["Sr", 0.2498, 0.4136, 0.398], ["O", 0.1054, 0.3305, 0.228], ["Sr", 0.3512, 0.3384, 0.5082], ["O", 0.2597, 0.1891, 0.4402], ["Sr", 0.522, 0.7594, 0.4242], ["Sr", 0.7159, 0.4035, 0.8044], ["O", 0.036, 0.2731, 0.7258], ["Sr", 0.5926, 0.5907, 0.3395], ["Sr", 0.9091, 0.7669, 0.3944], ["Sr", 0.5197, 0.5322, 0.7767], ["O", 0.8944, 0.4827, 0.5158], ["O", 0.4764, 0.5154, 0.4217], ["O", 0.1804, 0.1064, 0.6669], ["Sr", 0.7716, 0.4072, 0.3309], ["O", 0.4474, 0.9116, 0.4517], ["O", 0.5102, 0.8041, 0.6123], ["Sr", 0.4665, 0.2742, 0.6909], ["O", 0.0215, 0.9648, 0.7682], ["O", 0.5464, 0.3733, 0.3084], ["Sr", 0.0347, 0.9867, 0.8588], ["Sr", 0.9809, 0.3087, 0.8169], ["Sr", 0.5129, 0.3136, 0.4049], ["Sr", 0.0142, 0.6423, 0.8514], ["Sr", 0.2081, 0.9657, 0.7251], ["O", 0.7011, 0.4415, 0.7139], ["Sr", 0.3827, 0.5591, 0.594], ["O", 0.3447, 0.0001, 0.3497], ["Sr", 0.3308, 0.0156, 0.2624], ["Sr", 0.0081, 0.029, 0.4774], ["Sr", 0.6546, 0.5699, 0.6544], ["O", 0.193, 0.5743, 0.8805], ["Sr", 0.8847, 0.175, 0.4063], ["O", 0.8438, 0.9874, 0.2282], ["O", 0.6965, 0.0265, 0.7063], ["O", 0.4272, 0.0455, 0.6677], ["Sr", 0.8962, 0.4778, 0.4304], ["Sr", 0.0868, 0.1001, 0.2205], ["Sr", 0.9945, 0.5574, 0.6192], ["O", 0.192, 0.8875, 0.8663], ["O", 0.9297, 0.7595, 0.9083], ["O", 0.8062, 0.5936, 0.2094], ["O", 0.807, 0.7382, 0.3071], ["O", 0.1762, 0.3533, 0.5598], ["O", 0.74, 0.2139, 0.7923], ["Sr", 0.7191, 0.7444, 0.227], ["O", 0.4112, 0.4589, 0.6975], ["Sr", 0.8341, 0.2975, 0.7117], ["Sr", 0.393, 0.1559, 0.8525], ["O", 0.8713, 0.001, 0.6115], ["O", 0.7304, 0.5353, 0.4009], ["Sr", 0.994, 0.7215, 0.2753], ["O", 0.2346, 0.765, 0.2489], ["Sr", 0.3445, 0.1169, 0.5947], ["Sr", 0.9303, 0.2011, 0.5708], ["Sr", 0.9094, 0.0291, 0.6998], ["Sr", 0.8484, 0.9677, 0.3167], ["O", 0.4986, 0.0607, 0.5555], ["Sr", 0.2915, 0.7919, 0.6473], ["Sr", 0.5244, 0.0385, 0.7572], ["O", 0.9613, 0.0068, 0.3929], ["O", 0.8706, 0.0616, 0.8471], ["Sr", 0.4331, 0.7581, 0.2904], ["Sr", 0.6899, 0.3814, 0.5644], ["Sr", 0.3873, 0.75, 0.8314], ["Sr", 0.6241, 0.059, 0.6269], ["O", 0.182, 0.6977, 0.5617], ["Sr", 0.1821, 0.0938, 0.3562], ["O", 0.0986, 0.7987, 0.4427], ["Sr", 0.6493, 0.5711, 0.4785], ["O", 0.8115, 0.074, 0.5007], ["O", 0.2812, 0.463, 0.7988], ["O", 0.703, 0.2482, 0.4044], ["O", 0.3464, 0.2078, 0.2144], ["Sr", 0.3456, 0.3844, 0.2627], ["Sr", 0.6889, 0.6258, 0.886], ["Sr", 0.1925, 0.3242, 0.6553], ["O", 0.4929, 0.6604, 0.5173], ["Sr", 0.207, 0.233, 0.7696], ["Sr", 0.9986, 0.7332, 0.521], ["Sr", 0.2924, 0.0043, 0.4702], ["Sr", 0.5907, 0.3217, 0.2299], ["O", 0.0988, 0.9659, 0.2801], ["O", 0.5497, 0.3161, 0.4914], ["O", 0.0512, 0.3889, 0.4367], ["O", 0.7274, 0.7469, 0.7166], ["O", 0.835, 0.7938, 0.4845], ["O", 0.8108, 0.6536, 0.8159], ["O", 0.8188, 0.3007, 0.6186], ["Sr", 0.7192, 0.8477, 0.5485], ["Sr", 0.1055, 0.4878, 0.5146], ["Sr", 0.9003, 0.6723, 0.7363], ["Sr", 0.0131, 0.8995, 0.6164], ["O", 0.0769, 0.7679, 0.6721], ["O", 0.8676, 0.4157, 0.2497], ["O", 0.8498, 0.3849, 0.8764], ["O", 0.9799, 0.5156, 0.7751], ["O", 0.0, 0.601, 0.3468], ["O", 0.1966, 0.5465, 0.6509], ["O", 0.6171, 0.8717, 0.3487], ["O", 0.3078, 0.6196, 0.3543], ["Sr", 0.074, 0.4292, 0.3063], ["O", 0.3748, 0.7855, 0.7444], ["H", 0.8657, 0.4822, 0.2286], ["H", 0.844, 0.5969, 0.1784], ["H", 0.233, 0.7371, 0.2163], ["H", 0.1078, 0.3816, 0.2003], ["H", 0.8614, 0.4004, 0.9104], ["H", 0.1825, 0.5921, 0.9134], ["H", 0.2846, 0.9059, 0.8675], ["H", 0.0188, 0.8019, 0.9222]]}, "definitions": "The barrier for holes is the channel's valence edge less the insulator's, and that for electrons is the insulator's conduction edge less the channel's. By our own rule, the glass's valence edge passes over one filled level for every 20 anions, which in oxides usually puts it 0.2 to 0.7 eV under the highest, and with nitrogen can put it further. Its conduction edge passes over up to as many empty levels that are spread over fewer than ten atoms.", "notes_on_the_results": {"caveats": ["Half or more of this design's stacks partly crystallised, so its mean barriers aren't those of a wholly amorphous insulator."]}, "run_times": ["r²SCAN and HSE06 on the channel in our DFT code, 2 runs (3 to 12 atoms): 10 to 58 s each on 16 vCPUs (AMD EPYC).", "melt, quench and vibrations of the glass with PET-MAD, 6 runs (100 atoms): 852 to 1,405 s each on 4 vCPUs (AMD EPYC, Intel Xeon).", "r²SCAN relaxation of the glass in our DFT code, 6 runs (100 atoms): 129 to 1,080 s each on 16 vCPUs (AMD EPYC, Intel Xeon).", "levels of the glass in our DFT code, once with HSE06 and twice with dielectric-dependent PBE0, 6 runs (100 atoms): 289 to 394 s each on 16 vCPUs (AMD EPYC, Intel Xeon).", "melt and quench of the film with PET-MAD, 16 runs (132 atoms): 1,066 to 2,037 s each on 4 vCPUs (AMD EPYC, Intel Xeon).", "relaxation of the sheet on the film with PET-MAD and D3, 16 runs (168 atoms): 141 to 569 s each on 4 vCPUs (AMD EPYC, Intel Xeon).", "r²SCAN+rVV10 relaxation of the stack in our DFT code, 15 runs (168 atoms): 93 to 195 s each on 16 vCPUs (AMD EPYC, Intel Xeon).", "r²SCAN+rVV10 relaxation of the stack in our DFT code, with no result as it stopped with an error, 2 runs: 279 to 289 s each on 16 vCPUs (AMD EPYC, Intel Xeon)."]}